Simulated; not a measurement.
{"subject": "Diffusion of one Y adatom on Cu(110)", "series": ["Adatoms on Cu(110), in which the adatom changes", "Y adatoms on metals' fcc (110) faces, in which the substrate's metal changes"], "substrate": "The cell has Cu₈₄ and one adatom, in 10.07 × 10.68 Å at 90°, and is 23.1 Å high. It was cut from the fcc crystal (a = 3.561 Å in r²SCAN+rVV10), with close-packed rows along x, and its lowest 36 atoms are held. The clean slab was relaxed in each semilocal method, also from one random shake, which found nothing lower by over 0.02 eV. No other reconstruction was tried, whatever the real face does.", "method": {"r²SCAN+rVV10": "Plane-wave PAW in the DFT code, with a cutoff of 450 eV (the middle of a smooth one), 3 × 3 k-points centred on Γ, Gaussian smearing of 0.15 eV extrapolated to zero, and a dipole correction. Spin is collinear, with a free moment. Each site and saddle is converged to 0.03 eV/Å on DFT's own forces, and each saddle's DFT curvature along its path is negative or nearly zero, unless a doubt says otherwise. Forces had an SCF tolerance of 1e-6 eV an atom, which is looser than the default. Each energy had the default, and the program's search for lower electronic states.", "PBEsol": "Converged in the same way at its own lattice constant (+0.1%), with a cutoff of 420 eV. Its points began at r²SCAN+rVV10's, and it had no search of its own for other sites or paths.", "RPBE": "Converged in the same way at its own lattice constant (+3.2%), with a cutoff of 420 eV. r²SCAN+rVV10's points didn't give its barriers, so it had a search of its own, from those paths.", "search": "The learned potential PET-MAD-S v1.6.0, corrected to this case's 25 r²SCAN+rVV10 points, proposed the structures. From 7 unlike places it found 1 site and traced 3 paths between sites, and 1 exchange with one surface atom, of which DFT followed the lowest if it came within about 0.6 eV of the hops. Every energy here is DFT's, but which sites a saddle joins, and the stability of each point in other directions, rest on that corrected potential.", "left_out": "The energies have no zero-point or thermal part, and no spin–orbit coupling. The cell is neutral, and the surface has no defects but those named."}, "known_errors": ["Against 87 measured barriers on flat faces, mostly of metals, r²SCAN+rVV10's median error is 26% (0.08 eV), more often too high than too low, which misses our mark of 20%. Between cases that share an adatom or a substrate and differ by over 0.1 eV, it has the right order in 169 of 186 pairs, with a mean error of 47% of the mean difference. The measurements have errors too, and those of different laboratories sometimes differ severalfold. On the 67 that all three have, the median errors are 25% in r²SCAN+rVV10, 26% in PBEsol and 19% in RPBE.", "Against 26 measured adsorption energies of metal atoms, nearly all on metals, r²SCAN+rVV10's median error is 26% (0.53 eV; always guessing the measured median gives 15%), and it binds too strongly in 21. That misses our mark of 10%.", "A harder search from other starts, begun on another potential, was made for 24 random cases of this sort. It changed none of 31 barriers by over 0.03 eV, and 2 more had a value in only one of the searches. Rearranged structures are only met by chance, and it met one over 0.1 eV below the usual search's lowest in 1 of those cases. In one its lowest site was 1.6 eV (20%) higher.", "In 15 random cases on flat metals, two more layers with a finer k-mesh and more vacuum changed barriers by a mean of 0.01 eV (2% of their mean size) and at most 0.03 eV, and adsorption energies by a mean of 0.04 eV (1% or less of their mean size) and at most 0.14 eV. In 1 case the larger cell gave no barrier. In one more the two cells' lowest sites were unlike structures, 2.8 eV apart.", "In 11 random cases on flat metals, a wider cell changed barriers by a mean of 0.01 eV (3% of their mean size) and at most 0.07 eV, and adsorption energies by a mean of 0.04 eV (1% of their mean size) and at most 0.11 eV. In one more the two cells' lowest sites were unlike structures, 1.1 eV apart."], "meanings": "An adsorption energy is from the clean slab and the free atom, and is negative where the atom binds. A barrier for hopping is the highest saddle on the lowest route that was found from the adatom's lowest site to a copy of it, less that site's energy. A structure counts as rearranged, and not as a site, if an atom of the slab has left its place, or if the adatom lies over 2 Å below where it would touch the slab from above (by covalent radii). In an exchange the adatom takes a surface atom's place, and that atom becomes the adatom. Its barrier also counts from the lowest site.", "energies_eV": {"barrier for hopping, in the easiest direction": {"r²SCAN+rVV10": 0.041, "PBEsol": 0.025, "RPBE": 0.03}, "barrier for hopping, in any other direction": {"r²SCAN+rVV10": 1.445, "PBEsol": 1.46, "RPBE": 1.322}, "barrier for exchange with a surface atom": {"r²SCAN+rVV10": 0.118, "PBEsol": 0.113, "RPBE": 0.051}, "adsorption energy": {"r²SCAN+rVV10": -4.775, "PBEsol": -5.06, "RPBE": -3.935}}, "agreement_between_methods": ["The barrier for hopping spans 0.016 eV among these 3 methods, or 50% of their mean size.", "The adsorption energy spans 1.125 eV among these 3 methods, or 25% of their mean size.", "Of the easiest hop and exchange, the easiest hop is lower in r²SCAN+rVV10, PBEsol and RPBE.", "They agree on the sign of each energy that more than one of them gives."], "rates_per_second": {"about": "At 25, 100, 250 and 400 °C, for crossing one copy of that saddle from the site that its barrier counts from, by transition-state theory with no tunnelling or recrossing. Every method takes r²SCAN+rVV10's prefactors, which treat the adatom alone, on a held slab, as a quantum harmonic oscillator. The prefactors haven't been checked against measurements, and an error of 0.1 eV in a barrier changes a rate 49-fold at 25 °C and 5.6-fold at 400 °C.", "hopping, in the easiest direction": {"prefactor": "1.2e12, 1.2e12, 1.2e12, 1.2e12 (from vibrations of 1.1, 3.9 and 4.8 THz at the site, and 3.4 and 4.7 THz across the saddle)", "note": "The barrier is under 3 kT from 25 °C in r²SCAN+rVV10, PBEsol and RPBE. The motion is then no longer by separate hops, and the rate is only a scale.", "r²SCAN+rVV10": "2.5e11, 3.4e11, 5.0e11, 6.1e11", "PBEsol": "4.7e11, 5.7e11, 7.1e11, 8.0e11", "RPBE": "3.8e11, 4.9e11, 6.3e11, 7.3e11", "fastest_over_slowest": "1.9, 1.6, 1.4, 1.3"}, "hopping, in any other direction": {"prefactor": "1.6e12, 1.6e12, 1.6e12, 1.6e12 (from vibrations of 1.1, 3.9 and 4.8 THz at the site, and 2.8 and 4.6 THz across the saddle)", "r²SCAN+rVV10": "5.9e-13, 4.8e-8, 1.9e-2, 2.4e1", "PBEsol": "3.3e-13, 3.0e-8, 1.4e-2, 1.8e1", "RPBE": "7.1e-11, 2.2e-6, 2.9e-1, 2.0e2", "fastest_over_slowest": "2.2e2, 73, 21, 11"}, "exchange with a surface atom": {"prefactor": "1.2e12, 1.2e12, 1.2e12, 1.2e12 (assumed to be that for hopping in the easiest direction, so these rates may be tenfold off or more)", "note": "The barrier is under 3 kT from 25 °C in RPBE, and from 250 °C in r²SCAN+rVV10 and PBEsol. The motion is then no longer by separate hops, and the rate is only a scale.", "r²SCAN+rVV10": "1.3e10, 3.1e10, 9.0e10, 1.6e11", "PBEsol": "1.5e10, 3.7e10, 1.0e11, 1.8e11", "RPBE": "1.7e11, 2.5e11, 4.0e11, 5.1e11", "fastest_over_slowest": "14, 8, 4.4, 3.2"}}, "routes_in_r²SCAN+rVV10": {"barrier for hopping, in the easiest direction": "The route runs along the close-packed rows. On the corrected potential the route has 2 moves, of 0.4 and 2.1 Å, and advances by (2.5, 0.0) Å.", "barrier for hopping, in any other direction": "The route runs across the close-packed rows. On the corrected potential the route has 1 move, of 3.6 Å, and advances by (0.0, -3.6) Å.", "barrier for exchange with a surface atom": "On the corrected potential the Cu atom that is pushed out ends 4.1 Å from where the adatom was, across the close-packed rows."}, "sites_and_saddles_in_r²SCAN+rVV10": {"lowest site": {"place": "0.3 Å from a long bridge, in the trough", "nearest_neighbours_A": "2 Cu at 2.56, 1 Cu at 2.80, 1 Cu at 2.96", "height_over_the_clean_slab's_outermost_atom_A": 1.49, "most_displaced_atom_of_the_slab": "Cu, by 0.25 Å", "adatom's_Bader_charge_e": 1.5, "adatom's_Hirshfeld_moment_muB": 0.0, "change_in_the_work_function_eV": -1.1, "atoms_around_the_adatom_A": "Y 0.00 0.00 0.00; Cu 0.30 2.03 -1.54; Cu 0.30 -2.03 -1.54; Cu -0.96 0.00 -2.63; Cu 1.52 0.00 -2.54; Cu -2.16 1.77 -1.44; Cu -2.16 -1.77 -1.44; Cu 2.76 -1.80 -1.44; Cu 2.76 1.80 -1.44"}, "saddle of the hop in the easiest direction": {"energy_over_the_lowest_site_eV": 0.041, "place": "a hollow of the trough", "nearest_neighbours_A": "1 Cu at 2.72, 2 Cu at 2.73, 2 Cu at 2.74", "height_over_the_clean_slab's_outermost_atom_A": 1.53, "most_displaced_atom_of_the_slab": "Cu, by 0.11 Å", "adatom's_Bader_charge_e": 1.49, "adatom's_Hirshfeld_moment_muB": 0.0, "change_in_the_work_function_eV": -1.1, "adatom's_rough_share_of_the_motion_along_the_path": 0.83, "atoms_around_the_adatom_A": "Y 0.00 0.00 0.00; Cu -0.01 0.00 -2.72; Cu 1.24 1.89 -1.54; Cu 1.24 -1.89 -1.54; Cu -1.26 1.89 -1.54; Cu -1.26 -1.89 -1.54; Cu 2.48 0.00 -2.56; Cu -2.50 0.00 -2.57"}, "saddle of the hop in another direction": {"energy_over_the_lowest_site_eV": 1.445, "place": "a short bridge, on a row", "nearest_neighbours_A": "2 Cu at 2.48", "height_over_the_clean_slab's_outermost_atom_A": 1.89, "most_displaced_atom_of_the_slab": "Cu, by 0.22 Å", "adatom's_Bader_charge_e": 1.29, "adatom's_Hirshfeld_moment_muB": 0.24, "cell's_moment_muB": 0.39, "change_in_the_work_function_eV": -1.1, "adatom's_rough_share_of_the_motion_along_the_path": 0.94, "atoms_around_the_adatom_A": "Y 0.00 0.00 0.00; Cu -1.43 0.00 -2.02; Cu 1.43 0.00 -2.02; Cu 0.00 -1.75 -2.97; Cu 0.00 1.76 -2.97; Cu -1.25 3.54 -1.86; Cu -1.25 -3.54 -1.86; Cu 1.26 3.54 -1.86; Cu 1.26 -3.54 -1.86; Cu -3.81 0.00 -1.86; Cu 3.81 0.00 -1.86"}, "saddle of the exchange": {"energy_over_the_lowest_site_eV": 0.118, "nearest_neighbours_A": "1 Cu at 2.69, 1 Cu at 2.71, 1 Cu at 2.73, 1 Cu at 2.76, 1 Cu at 2.94, 1 Cu at 2.98", "height_over_the_clean_slab's_outermost_atom_A": 1.17, "most_displaced_atom_of_the_slab": "Cu, by 1.62 Å, with its neighbours 1 Cu at 2.32, 1 Cu at 2.42, 1 Cu at 2.49, 1 Cu at 2.56, 1 Y at 2.69 Å", "adatom's_Bader_charge_e": 1.57, "adatom's_Hirshfeld_moment_muB": 0.0, "change_in_the_work_function_eV": -0.77, "adatom's_rough_share_of_the_motion_along_the_path": 0.17, "atoms_around_the_adatom_A": "Y 0.00 0.00 0.00; Cu -0.37 -2.64 -0.38; Cu -0.05 2.42 -1.22; Cu 1.23 0.55 -2.38; Cu -1.32 0.55 -2.36; Cu 2.40 -1.26 -1.15; Cu -2.42 -1.31 -1.13; Cu 2.44 2.27 -1.15; Cu -2.53 2.28 -1.15; Cu -0.05 -1.25 -3.55; Cu 1.19 -3.04 -2.29; Cu -1.34 -3.09 -2.44"}, "end of the exchange": {"nearest_neighbours_A": "1 Cu at 2.73, 1 Cu at 2.75, 1 Cu at 2.81, 1 Cu at 2.85, 2 Cu at 2.87, 1 Cu at 2.92, 1 Cu at 3.05", "height_over_the_clean_slab's_outermost_atom_A": 0.68, "most_displaced_atom_of_the_slab": "Cu, by 2.98 Å, with its neighbours 1 Cu at 2.31, 1 Cu at 2.34, 1 Cu at 2.40, 1 Cu at 2.72, 1 Cu at 2.80, 1 Y at 2.87 Å", "place": "in the place of the atom that it pushed out", "adatom's_Bader_charge_e": 1.66, "adatom's_Hirshfeld_moment_muB": 0.0, "change_in_the_work_function_eV": -0.56, "atoms_around_the_adatom_A": "Y 0.00 0.00 0.00; Cu 2.62 -0.08 -0.76; Cu -2.66 0.09 -0.70; Cu 1.26 1.70 -1.85; Cu -1.29 1.73 -1.86; Cu 1.25 -1.84 -1.82; Cu -2.12 -1.89 0.41; Cu -1.31 -1.84 -1.84; Cu -0.03 -0.07 -3.05; Cu -0.02 3.43 -0.68; Cu -0.11 -3.55 -0.61; Cu 2.49 -0.09 -3.15; Cu -2.55 -0.07 -3.13"}}, "in_the_other_searches": {"RPBE": {"lowest site": {"place": "0.4 Å from a long bridge, in the trough", "nearest_neighbours_A": "2 Cu at 2.63, 1 Cu at 2.81, 1 Cu at 3.04, 2 Cu at 3.12", "size_of_the_adatom's_moment_muB": 0.0}, "saddle of the easiest hop": {"place": "a hollow of the trough", "nearest_neighbours_A": "1 Cu at 2.76, 4 Cu at 2.79", "size_of_the_adatom's_moment_muB": 0.0}}}, "clean_surface": {"work_function_eV": {"r²SCAN+rVV10": 4.44, "PBEsol": 4.48, "RPBE": 4.18}, "top_layer's_d_band_centre_from_the_Fermi_level_eV": {"r²SCAN+rVV10": {"Cu": -2.43}}}, "free_atom": {"moment_muB": {"r²SCAN+rVV10": 1.0, "PBEsol": 1.0, "RPBE": 1.0}}, "run_times": ["r²SCAN+rVV10 relaxation of a bulk metal in the DFT code (1 atoms): 8 s on 8 vCPUs (AMD EPYC).", "r²SCAN+rVV10 relaxation of a clean slab (84 atoms): 425 s on 16 vCPUs (AMD EPYC).", "search for sites and paths on the learned potential PET-MAD-S v1.6.0 (85 atoms): 438 s on 8 vCPUs (AMD EPYC).", "r²SCAN+rVV10 single points that steer the search in the DFT code, 5 runs (85 atoms): 17 to 24 s each on one H100.", "search for sites and paths on the learned potential PET-MAD-S v1.6.0, corrected to the DFT points so far, 6 runs (85 atoms): 197 to 1,608 s each on 8 vCPUs (AMD EPYC, Intel Xeon).", "r²SCAN+rVV10 points that settle a minimum, and its search for lower states, in the DFT code, 2 runs (85 atoms): 42 to 50 s each on one H100.", "r²SCAN+rVV10 points that settle a saddle, and its search for lower states, in the DFT code, 5 runs (85 atoms): 50 to 68 s each on one H100.", "r²SCAN+rVV10 single point of a clean slab, with the search for lower states, in the DFT code (84 atoms): 434 s on 16 vCPUs (AMD EPYC).", "r²SCAN+rVV10 states of a free atom in the DFT code (1 atoms): 132 s on 8 vCPUs (Intel Xeon).", "r²SCAN+rVV10 single points for the adatom's vibrations in the DFT code, 3 runs (85 atoms): 24 to 51 s each on one H100.", "PBEsol relaxation of a bulk metal in the DFT code (1 atoms): 7 s on 8 vCPUs (AMD EPYC).", "PBEsol relaxation of a clean slab, 2 runs (84 atoms): 30 to 245 s each on 16 vCPUs (AMD EPYC).", "PBEsol single point of a clean slab, with the search for lower states, in the DFT code (84 atoms): 241 s on 16 vCPUs (AMD EPYC).", "PBEsol states of a free atom in the DFT code (1 atoms): 35 s on 8 vCPUs (Intel Xeon).", "PBEsol points that settle a minimum, and its search for lower states, in the DFT code (85 atoms): 33 s on one H100.", "PBEsol points that settle a saddle, and its search for lower states, in the DFT code, 5 runs (85 atoms): 40 to 46 s each on one H100.", "RPBE relaxation of a bulk metal in the DFT code (1 atoms): 6 s on 8 vCPUs (AMD EPYC).", "RPBE relaxation of a clean slab, 2 runs (84 atoms): 29 to 254 s each on 16 vCPUs (AMD EPYC).", "RPBE single point of a clean slab, with the search for lower states, in the DFT code (84 atoms): 245 s on 16 vCPUs (AMD EPYC).", "RPBE states of a free atom in the DFT code (1 atoms): 20 s on 8 vCPUs (AMD EPYC).", "RPBE points that settle a minimum, and its search for lower states, in the DFT code, 2 runs (85 atoms): 53 to 54 s each on one H100.", "RPBE points that settle a saddle, and its search for lower states, in the DFT code, 6 runs (85 atoms): 39 to 75 s each on one H100.", "RPBE single points that steer the search in the DFT code, 2 runs (85 atoms): 10 to 13 s each on one H100."]}